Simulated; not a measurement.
{"material": "amorphous BScO₃ on GaN", "family": "amorphous insulators on GaN and silicon carbide", "design": {"channel": "GaN", "host": "B", "guest": "Sc", "share": 0.5, "nitrogen": 0}, "what": "one cell of amorphous BScO₃", "formula": "Sc24B24O72", "method": "Quenched from the melt with the learned potential PET-MAD, which also gave the vibrations, and relaxed with its cell in r²SCAN (our DFT code). The gap with vibrations is from one snapshot, so its difference from the gap at rest is noisy. A gap is at Γ. It passes over one filled level for every 20 anions, and up to as many empty ones that are spread over fewer than ten atoms. The optical permittivity is from r²SCAN in VASP.", "check_against_measurements": {"summary": "Barriers for holes were compared with 18 photoemission values from three groups, mostly of simple oxides on GaN. A change of insulator within one group's values was 0.63 eV off, against 1.03 eV for predicting no change, but among the metal oxides alone it was hardly better than predicting no change. Barriers for electrons failed the same check (1.6 eV off, no better than no change), and oxynitrides, the interface's own dipole and the other properties are unchecked.", "properties": {"barrier for holes": {"bar": "missed, with an error in a change of 0.63 eV, where 0.5 was allowed and predicting no change gives 1.03", "least_change_taken_as_resolved": "0.65 eV"}}, "failed": {"barrier for electrons": "an error in a change of 1.63 eV, against a bar of 0.50 and 1.60 for predicting no change"}}, "known_limit": "Against 12 measured cases on GaN and SiC, ten of this method's conduction edges were within about 0.8 eV, as often high as low. MgO's was about 3 eV too low, and that of an oxide of Al and Ti 1.5 eV too high. So a change in the barrier for electrons between insulators was no better than predicting none.", "caveats": ["By our own rule, a cell is partly crystallised if its cations' strongest Bragg peak is over half a perfect crystal's. Glassy ones have 0.15 to 0.4 of it, and some lie between.", "The hybrid's gaps of these glasses can miss those of real films by about 2 eV either way. Silica's is 9.9 eV against a measured 8.9 (Afanas'ev and Stesmans, 2000), and MgO's barriers on GaN are 2.3 eV for holes and 0.1 for electrons, against a measured 1.2 and 2.8 (Supardan and colleagues, 2019)."], "quench_ps": 13.8, "partly_crystallised": false, "density_g_cm3": 2.577, "optical_permittivity_zz": 2.91, "gap_ev": {"r2scan": 4.871, "hse06": 6.057, "dielectric_dependent_pbe0": 7.796, "dielectric_dependent_pbe0_with_vibrations": 7.58}, "cations": {"B": {"anions_around": 3.0, "median_bond_angstrom": 1.374}, "Sc": {"anions_around": 5.792, "median_bond_angstrom": 2.106}}, "largest_force_left_ev_angstrom": 0.053, "structure_from_learned_potential": {"lattice_angstrom": [[11.801, 0.0, 0.0], [0.0, 11.801, 0.0], [0.0, 0.0, 11.801]], "sites_fractional": [["B", 0.1808, 0.4728, 0.7935], ["O", 0.0079, 0.3924, 0.9622], ["B", 0.9374, 0.3157, 0.0172], ["O", 0.6982, 0.2057, 0.2644], ["O", 0.3271, 0.9087, 0.0426], ["O", 0.3276, 0.6095, 0.5424], ["O", 0.0789, 0.7859, 0.2941], ["B", 0.4832, 0.0867, 0.2222], ["O", 0.4659, 0.8183, 0.6763], ["B", 0.4691, 0.4128, 0.1602], ["O", 0.517, 0.8905, 0.4965], ["Sc", 0.1615, 0.6519, 0.929], ["O", 0.1892, 0.4581, 0.9119], ["O", 0.9973, 0.212, 0.0426], ["Sc", 0.251, 0.1236, 0.3019], ["O", 0.7629, 0.0133, 0.2892], ["O", 0.5481, 0.3433, 0.1158], ["O", 0.9116, 0.0401, 0.6143], ["O", 0.6265, 0.0202, 0.8823], ["O", 0.2399, 0.4214, 0.452], ["O", 0.5933, 0.7781, 0.0998], ["O", 0.1651, 0.6098, 0.1023], ["O", 0.978, 0.052, 0.4158], ["O", 0.9882, 0.2063, 0.5337], ["O", 0.6152, 0.729, 0.572], ["B", 0.9623, 0.0938, 0.5216], ["Sc", 0.2941, 0.8818, 0.7359], ["O", 0.7712, 0.0558, 0.0195], ["B", 0.0683, 0.8595, 0.2047], ["B", 0.7079, 0.7398, 0.081], ["Sc", 0.8298, 0.8807, 0.614], ["Sc", 0.3736, 0.5255, 0.3946], ["Sc", 0.9238, 0.0508, 0.0848], ["O", 0.0068, 0.6827, 0.934], ["O", 0.5436, 0.5848, 0.3679], ["O", 0.4206, 0.7742, 0.2086], ["Sc", 0.3338, 0.6362, 0.1378], ["Sc", 0.1024, 0.5992, 0.2563], ["O", 0.4252, 0.9302, 0.8568], ["O", 0.8111, 0.0854, 0.8229], ["O", 0.6673, 0.4345, 0.2999], ["B", 0.4563, 0.2768, 0.3149], ["B", 0.1627, 0.3691, 0.3828], ["O", 0.7691, 0.4734, 0.6481], ["Sc", 0.6455, 0.0025, 0.4295], ["O", 0.7343, 0.1356, 0.4838], ["O", 0.4107, 0.1852, 0.2494], ["O", 0.5172, 0.2653, 0.407], ["Sc", 0.9785, 0.0151, 0.794], ["O", 0.1413, 0.1432, 0.1641], ["B", 0.5323, 0.8071, 0.5811], ["O", 0.4228, 0.3835, 0.2727], ["O", 0.3084, 0.0466, 0.45], ["O", 0.8894, 0.1585, 0.2311], ["B", 0.7371, 0.0546, 0.9093], ["B", 0.5355, 0.7818, 0.2043], ["Sc", 0.6882, 0.2891, 0.4339], ["Sc", 0.936, 0.5017, 0.4265], ["B", 0.3058, 0.0702, 0.5637], ["B", 0.8373, 0.6582, 0.2313], ["O", 0.3046, 0.7834, 0.4385], ["O", 0.1681, 0.3894, 0.7169], ["Sc", 0.4109, 0.889, 0.3583], ["B", 0.1544, 0.0987, 0.6946], ["B", 0.2969, 0.721, 0.5365], ["O", 0.4335, 0.5095, 0.1162], ["O", 0.6774, 0.9887, 0.6464], ["O", 0.5863, 0.811, 0.3016], ["O", 0.0822, 0.621, 0.4546], ["O", 0.0742, 0.1633, 0.7494], ["O", 0.3773, 0.0246, 0.644], ["O", 0.2716, 0.5938, 0.2934], ["O", 0.1725, 0.31, 0.0484], ["O", 0.9204, 0.5797, 0.252], ["O", 0.2235, 0.7694, 0.6153], ["O", 0.2174, 0.8273, 0.8804], ["O", 0.9708, 0.9195, 0.1935], ["O", 0.1541, 0.8704, 0.1262], ["Sc", 0.1077, 0.7828, 0.4696], ["Sc", 0.8889, 0.8992, 0.3541], ["O", 0.5011, 0.0597, 0.1147], ["Sc", 0.0179, 0.3101, 0.6684], ["Sc", 0.5251, 0.9751, 0.7272], ["Sc", 0.1642, 0.5247, 0.5829], ["O", 0.1819, 0.5818, 0.7587], ["O", 0.983, 0.9644, 0.9524], ["Sc", 0.5172, 0.9447, 0.9965], ["Sc", 0.9774, 0.237, 0.3594], ["O", 0.2925, 0.9684, 0.236], ["O", 0.0749, 0.424, 0.3261], ["O", 0.3349, 0.7141, 0.9847], ["O", 0.2193, 0.1397, 0.6073], ["O", 0.7888, 0.591, 0.4842], ["O", 0.0154, 0.444, 0.5649], ["O", 0.8581, 0.3486, 0.4019], ["O", 0.7519, 0.8753, 0.4597], ["O", 0.152, 0.9858, 0.7233], ["B", 0.6149, 0.4965, 0.3794], ["B", 0.7661, 0.3576, 0.6693], ["O", 0.5149, 0.0274, 0.3152], ["O", 0.8323, 0.3331, 0.0484], ["Sc", 0.7047, 0.3415, 0.1606], ["O", 0.8231, 0.7463, 0.3049], ["B", 0.7299, 0.5138, 0.5471], ["O", 0.7606, 0.7891, 0.9956], ["B", 0.2591, 0.9182, 0.1375], ["B", 0.2976, 0.8204, 0.9632], ["Sc", 0.7626, 0.1379, 0.6563], ["B", 0.1094, 0.2195, 0.088], ["O", 0.9604, 0.8398, 0.507], ["O", 0.9028, 0.8601, 0.762], ["O", 0.6383, 0.4609, 0.494], ["O", 0.8551, 0.3031, 0.7192], ["O", 0.7559, 0.6519, 0.1449], ["B", 0.7814, 0.1237, 0.2622], ["Sc", 0.6798, 0.724, 0.4152], ["O", 0.1608, 0.2527, 0.3695], ["Sc", 0.9108, 0.8078, 0.9224], ["B", 0.123, 0.3854, 0.9752], ["O", 0.682, 0.29, 0.6273]]}, "structure_after_r2scan": {"lattice_angstrom": [[11.36, 0.041, -0.246], [0.041, 12.045, -0.255], [-0.246, -0.255, 11.738]], "sites_fractional": [["B", 0.1905, 0.47, 0.7962], ["O", 0.0099, 0.3971, 0.9624], ["B", 0.9342, 0.3259, 0.0144], ["O", 0.6862, 0.2023, 0.2653], ["O", 0.3298, 0.8906, 0.0442], ["O", 0.3409, 0.6084, 0.5388], ["O", 0.07, 0.7766, 0.292], ["B", 0.4835, 0.0734, 0.2336], ["O", 0.5018, 0.8274, 0.6902], ["B", 0.4594, 0.3949, 0.1495], ["O", 0.5298, 0.8397, 0.4902], ["Sc", 0.1395, 0.6518, 0.9274], ["O", 0.1978, 0.4524, 0.9136], ["O", 0.9926, 0.2238, 0.0404], ["Sc", 0.2444, 0.1131, 0.302], ["O", 0.76, 0.0166, 0.2888], ["O", 0.5395, 0.3244, 0.1048], ["O", 0.9124, 0.0362, 0.6172], ["O", 0.6337, 0.0327, 0.8841], ["O", 0.2469, 0.4185, 0.4477], ["O", 0.5687, 0.7568, 0.0901], ["O", 0.1472, 0.5966, 0.0952], ["O", 0.9848, 0.0462, 0.4213], ["O", 0.9831, 0.2005, 0.5444], ["O", 0.6783, 0.76, 0.6018], ["B", 0.9628, 0.0874, 0.5275], ["Sc", 0.2973, 0.8828, 0.7433], ["O", 0.7843, 0.0796, 0.0234], ["B", 0.0674, 0.8476, 0.2034], ["B", 0.6916, 0.752, 0.0727], ["Sc", 0.8287, 0.87, 0.6125], ["Sc", 0.3779, 0.5181, 0.3901], ["Sc", 0.9451, 0.0632, 0.0956], ["O", 0.9839, 0.7027, 0.9344], ["O", 0.5496, 0.5948, 0.3597], ["O", 0.4035, 0.7552, 0.2124], ["Sc", 0.3238, 0.6164, 0.131], ["Sc", 0.0931, 0.5891, 0.25], ["O", 0.4292, 0.9363, 0.8615], ["O", 0.8158, 0.106, 0.8246], ["O", 0.6618, 0.4339, 0.291], ["B", 0.4482, 0.2705, 0.3097], ["B", 0.1632, 0.3666, 0.3771], ["O", 0.778, 0.4845, 0.6431], ["Sc", 0.6499, 0.0197, 0.4405], ["O", 0.7494, 0.1509, 0.48], ["O", 0.4067, 0.1728, 0.2473], ["O", 0.5064, 0.2696, 0.4088], ["Sc", 0.9806, 0.0216, 0.8009], ["O", 0.1376, 0.1392, 0.1502], ["B", 0.5673, 0.8075, 0.5982], ["O", 0.4144, 0.3711, 0.2611], ["O", 0.2918, 0.0429, 0.4515], ["O", 0.8859, 0.1626, 0.2373], ["B", 0.7461, 0.0752, 0.9123], ["B", 0.5202, 0.7706, 0.1965], ["Sc", 0.6831, 0.2964, 0.4338], ["Sc", 0.9361, 0.503, 0.4254], ["B", 0.2983, 0.0645, 0.5661], ["B", 0.8307, 0.6648, 0.2236], ["O", 0.3004, 0.7761, 0.4374], ["O", 0.1928, 0.3887, 0.714], ["Sc", 0.4116, 0.8727, 0.3566], ["B", 0.158, 0.1028, 0.708], ["B", 0.3058, 0.7171, 0.5356], ["O", 0.4239, 0.4899, 0.1064], ["O", 0.6594, 0.0224, 0.6286], ["O", 0.5818, 0.8152, 0.2865], ["O", 0.0824, 0.6143, 0.4573], ["O", 0.0794, 0.1704, 0.7634], ["O", 0.3759, 0.0119, 0.6391], ["O", 0.2682, 0.5814, 0.2886], ["O", 0.1802, 0.3093, 0.0489], ["O", 0.908, 0.5802, 0.2481], ["O", 0.2349, 0.7642, 0.6185], ["O", 0.2154, 0.8182, 0.8745], ["O", 0.9759, 0.9208, 0.1937], ["O", 0.1549, 0.8436, 0.1253], ["Sc", 0.1096, 0.7738, 0.4689], ["Sc", 0.8895, 0.9009, 0.3518], ["O", 0.5133, 0.0359, 0.1312], ["Sc", 0.033, 0.3111, 0.6709], ["Sc", 0.5298, 0.9898, 0.7351], ["Sc", 0.1748, 0.5211, 0.5831], ["O", 0.1731, 0.5764, 0.7642], ["O", 0.9882, 0.9724, 0.9588], ["Sc", 0.5415, 0.939, 0.9962], ["Sc", 0.9715, 0.2367, 0.3748], ["O", 0.288, 0.9587, 0.2355], ["O", 0.0718, 0.421, 0.3199], ["O", 0.3201, 0.6978, 0.9841], ["O", 0.2187, 0.1385, 0.6178], ["O", 0.7876, 0.5959, 0.4792], ["O", 0.0268, 0.4344, 0.5584], ["O", 0.8533, 0.3533, 0.4048], ["O", 0.7534, 0.8916, 0.4544], ["O", 0.1567, 0.9929, 0.7356], ["B", 0.6189, 0.5038, 0.3705], ["B", 0.775, 0.3723, 0.6674], ["O", 0.504, 0.0229, 0.3348], ["O", 0.8266, 0.3471, 0.0451], ["Sc", 0.7012, 0.3289, 0.1571], ["O", 0.8129, 0.7475, 0.3043], ["B", 0.7319, 0.5219, 0.5428], ["O", 0.7227, 0.8285, 0.9991], ["B", 0.2598, 0.8998, 0.1364], ["B", 0.2929, 0.8048, 0.9641], ["Sc", 0.77, 0.1542, 0.6553], ["B", 0.111, 0.2239, 0.0825], ["O", 0.9615, 0.8348, 0.5095], ["O", 0.8895, 0.8767, 0.7718], ["O", 0.635, 0.469, 0.487], ["O", 0.8675, 0.3217, 0.7225], ["O", 0.7656, 0.6736, 0.1202], ["B", 0.7747, 0.1233, 0.2629], ["Sc", 0.6739, 0.7391, 0.4166], ["O", 0.1585, 0.2514, 0.3662], ["Sc", 0.8907, 0.8304, 0.9306], ["B", 0.1297, 0.3855, 0.9763], ["O", 0.6866, 0.3045, 0.624]]}, "run_times": ["r²SCAN and HSE06 on the channel's crystal in our DFT code (4 atoms): 11 s on 16 vCPUs (Intel Xeon).", "melt, quench and vibrations of the glass with PET-MAD, 6 runs (120 atoms): 2,685 to 4,186 s each on 4 vCPUs (AMD EPYC).", "r²SCAN relaxation of the glass in our DFT code, 6 runs (120 atoms): 204 to 570 s each on 16 vCPUs (AMD EPYC, Intel Xeon).", "levels of the glass in our DFT code, once with HSE06 and twice with dielectric-dependent PBE0, 6 runs (120 atoms): 371 to 1,030 s each on 16 vCPUs (AMD EPYC, Intel Xeon).", "melt and quench of the insulator on the channel with PET-MAD, 10 runs (302 atoms): 877 to 1,706 s each on 16 vCPUs (AMD EPYC, Intel Xeon).", "r²SCAN relaxation of the stack in our DFT code, 10 runs (392 atoms): 403 to 826 s each on 16 vCPUs (AMD EPYC, Intel Xeon)."]}